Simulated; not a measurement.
{"formula": "C10H18N8NiO2", "space_group": "P-1", "property": "effective masses", "method": {"name": "r²SCAN+rVV10 without spin–orbit coupling or phonons, as the bare bands' conductivity masses, averaged over each edge's carriers at 300 K", "program": "The DFT code and BoltzTraP2 26.3.1"}, "notes": ["A carrier's mass is the harmonic mean over directions.", "The distance to the next band is the least at one k-point, among the states within 0.1 eV of the edge.", "A density-of-states mass gives the effective density of states at 300 K, and can lie under the conductivity mass where a band isn't parabolic.", "Values are capped at 50 mₑ. A heavier mass is only rough, and the interpolation's noise can make it far too light.", "Coordinates of k are in the reciprocal axes of the conventional cell."], "caution": "Some of these results are doubtful; see the notes after them.", "structure": {"cell": {"a": 6.601, "b": 6.716, "c": 7.728, "alpha": 74.09, "beta": 82, "gamma": 80.77}, "sites": [["Ni", "1a", 0, 0, 0], ["C", "2i", 0.1302, 0.2451, 0.3849], ["C", "2i", 0.2614, 0.4045, 0.405], ["C", "2i", 0.2875, 0.0682, 0.3416], ["C", "2i", 0.3689, 0.9141, 0.8337], ["C", "2i", 0.4484, 0.3885, 0.267], ["O", "2i", 0.1615, 0.3692, 0.92], ["N", "2i", 0.1932, 0.1864, 0.9089], ["N", "2i", 0.2048, 0.8231, 0.9121], ["N", "2i", 0.3697, 0.1213, 0.8311], ["N", "2i", 0.4642, 0.1755, 0.2479], ["H", "2i", 0.0287, 0.189, 0.507], ["H", "2i", 0.0364, 0.3141, 0.2726], ["H", "2i", 0.1795, 0.5626, 0.378], ["H", "2i", 0.2023, 0.6713, 0.9159], ["H", "2i", 0.2334, 0.9878, 0.2549], ["H", "2i", 0.3103, 0.3623, 0.5411], ["H", "2i", 0.3329, 0.9509, 0.4642], ["H", "2i", 0.4268, 0.5016, 0.1369], ["H", "2i", 0.4093, 0.5868, 0.6891]], "relaxed_in": "r²SCAN+rVV10", "starting_structure": "a measured one from the Crystallography Open Database"}, "values": {"electron_mass_mₑ": 4.2, "electron_masses_by_direction_mₑ": {"at 23° from the normal to the bc plane": 3.2, "at 20° from b": 3.6, "at 18° from the normal to the ab plane": 7.7}, "electron_density_of_states_mass_mₑ": 3.4, "effective_density_of_conduction_states_at_300_K_per_cm3": 1.6e+20, "conduction_bottom_at": "Γ", "distance_to_the_next_conduction_band_eV": 0.72, "hole_mass_mₑ": 6.4, "hole_masses_by_direction_mₑ": {"at 2° from [1−10]": 2.3, "at 2° from [110]": 35, "normal to the ab plane": "over 50"}, "hole_density_of_states_mass_mₑ": 9.6, "effective_density_of_valence_states_at_300_K_per_cm3": 7.4e+20, "valence_top_at": "zone-boundary point k = (0, 0.5, 0.5)", "distance_to_the_next_valence_band_eV": 0.49}, "ground_state": {"method": "r²SCAN+rVV10", "program": "dft", "energy_above_hull_meV_per_atom": 242, "magnetic_order": "none"}, "notes_on_the_results": {"notes": ["Holes, whose edge lies at the zone-boundary point k = (0, 0.5, 0.5): 2.31 mₑ at 2° from [1−10], 35.1 at 2° from [110] and 230 normal to the ab plane, with a harmonic mean of 6.44. Their density-of-states mass, with all bands and valleys, is 9.57 mₑ. At the edge's own wavevector, the next band lies 0.62 eV lower. Among the states within 0.1 eV of the edge, that vertical distance falls to about 0.49 eV.", "HSE06 puts the valence top at zone-boundary point k = (0, 0.5, 0), so the holes' masses may differ from these.", "The gap of these bands, 1.54 eV, is well under HSE06's with spin–orbit coupling, 2.95, so their edges may be other states than the real ones, or have other shapes.", "The remaining notes are on the crystal's structure and ground state.", "In our tests on crystals of molecules, so narrow a gap in r²SCAN+rVV10 was typically 40 to 50% narrower than HSE06's."], "on_the_method": {"known_error": "We have no test on crystals of molecules or on bands as narrow as its electrons' and holes', whose masses depend strongly on the functional, and whose real carriers often hop as small polarons."}}, "run_times": {"this_property": ["r²SCAN+rVV10 single point with band energies, 4 runs (39 atoms, 36 k-points): from 13 s (bands at 91 k-points) to 22 s (bands at 320 k-points) on 16 vCPUs (AMD EPYC), summing to 70 s.", "BoltzTraP2, band interpolation and Boltzmann transport (39 atoms, 2 bands, 346 irreducible k-points): 2 s on 4 vCPUs (AMD EPYC).", "Together these used 19 vCPU-minutes."]}}